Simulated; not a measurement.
{"formula": "W2N", "space_group": "P6_3/mmc", "property": "thermal expansion", "method": {"name": "the quasi-harmonic approximation to first order (Grüneisen's relation), by finite displacements in r²SCAN", "program": "The DFT code for the forces and stresses, with our own scripts for the phonons and their sums", "known_error": "In our test of r²SCAN on 24 metals, mostly elements, the mean coefficient near 300 K was typically 10% from the measured one, and nine in ten were within 27%, while along an axis r²SCAN and PBEsol differed by up to 7 × 10⁻⁶/K in seven metals, and by 17 in a layered one."}, "notes": ["The phonons are frozen waves at 4 special wavevectors, in supercells of up to 24 atoms, with the crystal pulled and pushed by up to 0.8%.", "The modes and the stiffness are kept as at 0 K, so above 300 K a real crystal's coefficient usually rises further than these do.", "The full quasi-harmonic approximation, which lets the crystal soften as it swells and here, as a simplification, takes each frequency as a straight line in the strain, is no surer than the first order.", "In our test, a finer set of wavevectors typically moved the Grüneisen parameter of a group of modes by under 0.1, but by up to 0.4, and its mean frequency by up to 6%.", "The listed modes are at the volume of 0 K, and their Grüneisen parameters are for pressure from all sides. A single mode's is less sure than a group's, above all at a low frequency.", "In a metal the axes are much less sure than their mean.", "Left out are defects, melting and other changes of phase, and any anharmonicity beyond the modes' shift with strain.", "A mean coefficient is over the directions, and at one temperature unless a range is named. The bulk moduli are Reuss's bound. Those at 0 and 300 K are the static lattice's at those temperatures' volumes, so they have only the softening that comes from swelling. The modes are grouped by frequency, and their Grüneisen parameters are weighted by heat capacity. Those, the thermal pressures and any compliances are at the volume of 0 K with zero-point motion, and the mean coefficient is the thermal pressure over three times the modulus there.", "Wavevectors q are in the reciprocal axes of the conventional cell.", "The values leave out spin–orbit coupling."], "values": {"mean_linear_expansion_at_300_K_1e-6_per_K": 4.7, "expansion_by_axis_at_300_K_1e-6_per_K": {"a": 6.0, "b": 6.0, "c": 2.1}, "thermal_pressure_by_axis_at_300_K_MPa_per_K": {"a": 5.7, "b": 5.7, "c": 4.0}, "compliances_at_0_K_per_TPa": {"S11 + S12": 1.33, "S13": -0.39, "S33": 1.62}, "mean_linear_expansion_by_temperature_1e-6_per_K": {"100 K": 2.4, "200 K": 4.0, "300 K": 4.7, "400 K": 5.1, "500 K": 5.3, "700 K": 5.5, "1000 K": 5.6, "1300 K": 5.7}, "mean_linear_expansion_from_300_to_1000_K_1e-6_per_K": 5.4, "fully_quasi_harmonic_expansion_at_300_K_1e-6_per_K": 4.8, "mean_gruneisen_parameter_at_300_K": 1.8, "mean_frequency_by_third_of_the_modes_cm-1": {"lowest": 129, "middle": 193, "highest": 528}, "gruneisen_parameter_by_third_of_the_modes": {"lowest": 1.7, "middle": 1.9, "highest": 1.9}, "part_of_mean_expansion_by_third_of_the_modes_1e-6_per_K": {"lowest": 1.7, "middle": 1.8, "highest": 1.2}, "thermal_pressure_at_300_K_MPa_per_K": 5.2, "zero_point_swelling_percent_of_volume": 0.35, "volume_at_300_K_Å3_per_atom": 12.19, "density_at_300_K_g_per_cm3": 17.33, "static_bulk_modulus_GPa": 372, "bulk_modulus_at_0_K_GPa": 367, "bulk_modulus_at_300_K_GPa": 364, "heat_capacity_at_constant_pressure_at_300_K_J_per_K_mol_atoms": 21.3, "specific_heat_at_300_K_J_per_g_K": 0.168, "electrons_part_of_heat_capacity_J_per_K_mol_atoms": 0.4, "calculated_wavevectors": [{"at": "A", "percent_of_zone": 6.2, "modes_as_cm-1_and_gruneisen_parameter": [[40, 1.6], [40, 1.6], [40, 1.6], [40, 1.6], [98, 1.7], [98, 1.7], [106, 1.9], [106, 1.9], [106, 1.9], [106, 1.9], [228, 1.78], [228, 1.78], [482, 1.81], [482, 1.81], [482, 1.81], [482, 1.81], [548, 2.23], [548, 2.23]]}, {"at": "q = (1/4, 0, 1/2)", "percent_of_zone": 37.5, "modes_as_cm-1_and_gruneisen_parameter": [[99, 1.4], [99, 1.4], [102, 1.7], [102, 1.7], [128, 1.8], [128, 1.8], [163, 1.7], [163, 1.7], [172, 1.99], [172, 1.99], [207, 1.84], [207, 1.84], [498, 1.74], [498, 1.74], [508, 2.43], [508, 2.43], [555, 1.58], [555, 1.58]]}, {"at": "L", "percent_of_zone": 18.8, "modes_as_cm-1_and_gruneisen_parameter": [[139, 1.7], [139, 1.7], [150, 1.8], [150, 1.8], [155, 2.0], [155, 2.0], [181, 1.51], [181, 1.51], [212, 2.11], [212, 2.11], [230, 2.1], [230, 2.1], [504, 2.48], [504, 2.48], [521, 1.65], [521, 1.65], [605, 1.45], [605, 1.45]]}, {"at": "q = (1/4, 1/4, 1/2)", "percent_of_zone": 37.5, "modes_as_cm-1_and_gruneisen_parameter": [[147, 1.7], [147, 1.7], [159, 1.8], [159, 1.8], [166, 1.5], [166, 1.5], [179, 1.76], [179, 1.76], [205, 2.0], [205, 2.0], [212, 2.01], [212, 2.01], [481, 2.63], [481, 2.63], [543, 1.6], [543, 1.6], [573, 1.51], [573, 1.51]]}]}, "measured": ["Measured on W2N (cubic, Fm-3m): density 17.7 g/cm³."], "structure": {"cell": {"a": 2.85, "c": 10.33}, "sites": [["W", "4f", "1/3", "2/3", 0.6118], ["N", "2c", "1/3", "2/3", 0.25]], "relaxed_in": "r²SCAN", "starting_structure": "a calculated one from the Alexandria database"}, "ground_state": {"method": "r²SCAN", "program": "dft", "energy_above_hull_meV_per_atom": 72, "magnetic_order": "none"}, "notes_on_the_results": {"notes": ["The wavevectors were chosen by the learned potentials PET-OMAD and PET-MAD, which give 4.7 and 5.4 × 10⁻⁶/K for the mean coefficient, on structures that the potentials relaxed and DFT didn't. In our tests such a set typically missed a denser one's mean coefficient by 1%, and one time in ten by 4%, and an axis by three times as much.", "No mode at these wavevectors has a negative Grüneisen parameter.", "In DFT the crystal has no imaginary mode at the wavevectors that were calculated for these numbers, near the volume that zero-point motion gives it. The electrons are smeared by 0.25 eV, which can hide an instability that comes from states near the Fermi level. The crystal is stable throughout the zone in the learned potentials PET-OMAD, PET-MAD and PET-OMat, on structures that the potentials relaxed and DFT didn't.", "A separate calculation of its harmonic spectrum, by frozen waves, found no imaginary mode at its own wavevectors."]}, "run_times": {"this_property": ["The learned potential PET-OMAD, relaxation, and quasi-harmonic phonons in supercells (6-atom unit cell): 96 s on 4 vCPUs (AMD EPYC).", "The learned potential PET-MAD, relaxation, and quasi-harmonic phonons in supercells (6-atom unit cell): 1.9 min on 4 vCPUs (AMD EPYC).", "The learned potential PET-OMat, relaxation, and quasi-harmonic phonons in supercells (6-atom unit cell): 1.7 min on 4 vCPUs (AMD EPYC).", "r²SCAN single point, 12 runs (6 atoms, 1,445 k-points): 9 to 12 s each on 4 vCPUs (AMD EPYC), summing to 2.0 min.", "r²SCAN single point, 44 runs: from 8 s (12 atoms, 216 k-points) to 29 s (24 atoms, 108 k-points) on 16 vCPUs (AMD EPYC), summing to 13 min.", "Together these used 3.8 vCPU-hours."]}}